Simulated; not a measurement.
{"formula": "Ag4Au3Sn2", "space_group": "C2/m", "property": "optical response and colour of a metal", "method": {"name": "r²SCAN", "program": "dft", "known_error": "In our tests on 21 metals, its reflectance near 633 nm missed the measured one by 4 percentage points in the median, but by 19 to 28 in copper, TiN and AuAl₂, and in an earlier test by 38 in VN."}, "notes": ["The spectrum is that of independent particles, without local fields or spin–orbit coupling. The free electrons' damping isn't calculated, but taken as 0.1 eV. The transitions between bands are smeared by 0.1 eV, and their lifetimes, which would smooth peaks and dips, are left out.", "A reflectance is a flat surface's at normal incidence, and the colour is that of its mirror reflection in daylight. They and ε are means over polarisations. The film is free-standing and has that mean ε, and the sunlight is AM1.5G. The sphere is far smaller than the wavelength, and a value for a range is a mean over photon energy.", "r²SCAN puts the filled d bands of Ag and Au too high, so any transitions from them begin too low, in a true metal by some tenths of an eV.", "The lowest plasmon is taken as the first energy at which ε₁ rises through zero with an ε₂ under 2, or under 5 if that zero is sharp."], "values": {"unscreened_plasma_energy_of_free_electrons_eV": 6.31, "least_unscreened_plasma_energy_over_polarisations_eV": 5.69, "polarisation_of_plasmon_and_onset": "in the direction in which the crystal conducts best", "lowest_plasmon_eV": null, "interband_onset_eV": null, "reflectance_percent": {"450 nm": 69, "550 nm": 76, "633 nm": 79, "650 nm": 79}, "permittivity_at_633_nm": {"ε1": -20, "ε2": 14}, "interband_ε2": {"0.5 eV": 138, "0.75 eV": 98, "1 eV": 48, "1.25 eV": 30, "1.5 eV": 22, "2 eV": 13, "3 eV": 6.4, "5 eV": 4.3}, "plasmonic_quality_−ε1/ε2_at_633_nm": 1.5, "colour_CIELAB": {"L*": 90, "a*": 0, "b*": 5, "C*": 5}, "sunlight_absorbed_by_an_opaque_piece_percent": 21, "daylight_through_a_10_nm_film_percent": 28, "width_of_hyperbolic_range_eV": 0.0, "absorption_of_a_small_sphere_in_water_um2_per_um3": {"400 to 700 nm": 18, "700 to 1350 nm": 2.2}, "mean_interband_ε2_from_800_to_2500_nm": 62}, "structure": {"cell": {"a": 13.008, "b": 4.043, "c": 7.168, "beta": 114.25}, "sites": [["Ag", "4i", 0.2138, 0, 0.3497], ["Ag", "4i", 0.4481, 0, 0.6445], ["Au", "2a", 0, 0, 0], ["Au", "4i", 0.1202, 0, 0.6694], ["Sn", "4i", 0.3445, 0, -0.0145]], "relaxed_in": "r²SCAN", "starting_structure": "a calculated one from the Alexandria database"}, "ground_state": {"method": "r²SCAN", "program": "dft", "energy_above_hull_meV_per_atom": 81, "magnetic_order": "none"}, "notes_on_the_results": {"notes": ["The free electrons' plasma energy is 6.31 eV (6.7 along b, 6.6 nearly perpendicular to the bc plane and 5.7 at 3° from c). The plasmon is given for light polarised in the direction in which the crystal conducts best. That polarisation's ε₁ first rises through zero at 8.86 eV, but with an ε₂ of 2.3 that is too damped to count as a plasmon. With such a loss a zero counts only if its width is under a fifth of its energy, and this one's width is more than that energy. That polarisation has no plasmon up to 21 eV.", "For light polarised in the direction in which the crystal conducts best, the ε₂ of the transitions between bands is already over 1 at 0.3 eV, the lowest energy that is looked at, so no onset is given.", "At 633 nm, depending on the polarisation, the reflectance runs from 75 to 84%, a contrast of 9 points.", "The absorption of a small sphere of it in water has no strong, clear peak between 0.5 and 5 eV, but rises to 104 μm² per μm³ by 5 eV. The sphere's plasmon needs ε₁ near −3.5 and a small ε₂."]}, "run_times": {"this_property": ["r²SCAN single point with independent-particle optics (9 atoms, 384 k-points, 133 bands, k·p interpolation between the k-points): 5.3 min on 4 vCPUs (Intel Xeon)."]}}